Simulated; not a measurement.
{"formula": "CaSb2S4", "space_group": "C2", "property": "second-order optical susceptibility", "method": {"name": "r²SCAN perturbation theory to third order, for the electrons at low frequency with the ions held, on the structure from r²SCAN+rVV10", "program": "The DFT code, with our own scripts for the figures over directions", "known_error": "In our tests on 17 crystals with gaps over 1.5 eV in r²SCAN, a main entry was typically 15% from the one measured with infrared light and at worst 3 times it, in NaNO₂, and small entries were far rougher."}, "notes": ["The response has local fields but no excitons, and keeps r²SCAN's own gap, which is about 1.9 eV on its k-mesh, though a mesh can miss the band edges.", "d is half of χ⁽²⁾, in Voigt's notation with x along a, y along b and z normal to both. Symmetry, and Kleinman's at low frequency, gives the entries that aren't listed, and all change sign in the inverted crystal.", "A powder's d is Kurtz and Perry's root mean square over orientations, which ignores phase matching. The largest d is a size, without its sign.", "The values leave out spin–orbit coupling.", "The remaining notes are on the crystal's structure and ground state.", "The gap in r²SCAN+rVV10 is typically 20 to 30% too narrow, by our tests."], "structure": {"cell": {"a": 12.26, "b": 9.383, "c": 8.591, "beta": 134.21}, "sites": [["Ca", "2a", 0, 0, 0], ["Ca", "2b", 0, 0.1527, 0.5], ["Sb", "4c", 0.0034, 0.4958, 0.7312], ["Sb", "4c", 0.2135, 0.8089, 0.6983], ["S", "4c", 0.0356, 0.8762, 0.7305], ["S", "4c", 0.0602, 0.2479, 0.8652], ["S", "4c", 0.1932, 0.4167, 0.6494], ["S", "4c", 0.193, 0.5497, 0.2411]], "relaxed_in": "r²SCAN+rVV10", "starting_structure": "a calculated one from the Alexandria database"}, "values": {"powder_d_pm_per_V": 7.58, "largest_d_with_pump_and_harmonic_polarised_alike_pm_per_V": 11.0, "light_polarised_for_that_d": "at θ = 78° from z and φ = 133° from x", "d_pm_per_V": {"d22": 8.04, "d23": -7.01, "d16": 6.32, "d14": -4.52}, "refractive_indices_for_light_polarised": {"along b": 2.397, "at θ = 38° from z and φ = 180° from x": 2.812, "at θ = 52° from z and φ = 0° from x": 2.823}, "miller_ratio_pm_per_V": 0.032}, "ground_state": {"method": "r²SCAN+rVV10", "program": "dft", "energy_above_hull_meV_per_atom": 69, "magnetic_order": "none"}, "notes_on_the_results": {"notes": ["Miller's ratio is the powder's d over the cube of the mean linear susceptibility. The run bounds its own numerical error at 0.08 pm/V in an entry of d.", "The remaining notes are on the crystal's structure and ground state.", "The crystal's relaxation began in space group P1 with 14 atoms in the primitive cell, and ended within 0.03 Å of the higher symmetry of space group C2."]}, "run_times": {"this_property": ["r²SCAN DFPT Raman tensors and χ⁽²⁾ with their ground state (14 atoms, 3×3×3 k-mesh, 100-point k-mesh for the density and further k-points of its own for the field's response): 10 min on 16 vCPUs (Intel Xeon)."]}}